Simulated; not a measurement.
{"formula": "La4O3N", "space_group": "Pm-3m", "property": "orbital make-up of the electronic states", "method": {"name": "r²SCAN, with Löwdin's projections of the states", "program": "our DFT code", "known_error": "In our tests on 61 crystals, our DFT code and VASP agreed within 0.05 eV on a centre and 1 point on a share nine times in ten, but another choice of orbitals often changes a share by 10 to 60% of itself, and typically moves a centre by 0.1 eV, or by 0.3 for an early metal's d and 0.7 for a metal's p."}, "notes": ["Our DFT code projects the states on free atoms' orbitals, made orthogonal by Löwdin's method, and our own script averages over energy, so counts and shares are approximate.", "A shell's centre is the mean energy of the middle 80% of its filled states, over all its element's atoms, and its marks are the means around their 10% and 90% points. Its count includes its share of the bonds, so a formally empty shell has one too.", "What a shell has below the lowest energy that is counted, as in the 2s bands of N, O and F, is left out, so its count can be short.", "Energies are from the Fermi level, and states are counted down to −12 eV. A shell may have gaps between its marks, so its centre is a mean and needn't be a level. Weight in a distant band can pull a mark far out, and the centre too.", "Densities of states are of both spins, and are converged to about 5%, except beside narrow peaks and in dips. Those at the Fermi level are averaged over about 0.1 eV, so beside a steep edge they take in its tail.", "The rest of the states lies in shells that aren't named, such as most elements' outer s, or in no orbital, as between the atoms. Most metals' empty p shells aren't projected on, so their neighbours' counts and shares take in part of that weight.", "The d shell of La is wide enough to take in part of the neighbours' states, so its weight in the filled states and at the Fermi level can be too high.", "The f shell of La is empty in the free atom, so its count is mixed in from other states, and its weight in the filled states and at the Fermi level depends much on the projection."], "caution": "The crystal's structure or ground state is in some doubt; see the notes after the results.", "values": {"filled_shells": {"La 5d": {"electrons_per_atom": 1.6, "centre_eV": -3.14, "lower_mark_eV": -5.9, "upper_mark_eV": -0.3}, "La 4f": {"electrons_per_atom": 0.2, "centre_eV": -2.87, "lower_mark_eV": -5.5, "upper_mark_eV": -0.2}, "O 2p": {"electrons_per_atom": 4.7, "centre_eV": -5.23, "lower_mark_eV": -6.0, "upper_mark_eV": -4.5}, "N 2p": {"electrons_per_atom": 3.9, "centre_eV": -3.03, "lower_mark_eV": -4.0, "upper_mark_eV": -2.1}}, "states_at_the_fermi_level_per_eV_per_atom": 0.37, "mean_states_per_eV_per_atom_in_ranges_from_the_fermi_level": {"−1.5 to 0 eV": 0.23, "−0.3 to 0 eV": 0.33, "0 to 0.3 eV": 0.44, "0 to 1.5 eV": 0.5}, "shares_at_the_fermi_level_percent": {"La 5d": 73, "La 4f": 18, "O 2p": 4, "N 2p": 3, "the rest": 2}, "states_at_the_fermi_level_per_eV_per_atom_of_its_element": {"La 5d": 0.54, "La 4f": 0.14, "O 2p": 0.041, "N 2p": 0.075}}, "structure": {"cell": {"a": 5.184}, "sites": [["La", "1a", 0, 0, 0], ["La", "3c", 0, 0.5, 0.5], ["O", "3d", 0.5, 0, 0], ["N", "1b", 0.5, 0.5, 0.5]], "relaxed_in": "r²SCAN", "starting_structure": "a calculated one from the Open Quantum Materials Database"}, "ground_state": {"method": "r²SCAN", "program": "our DFT code", "energy_above_hull_meV_per_atom": 16, "magnetic_order": "none"}, "notes_on_the_results": {"notes": ["Within 1.5 eV of the Fermi level the density of states, per eV and atom and averaged over about 0.1 eV, is highest (0.81) at the upper end of that range. Within 1.5 eV of the Fermi level it is lowest (0.11) at the lower end of that range.", "The remaining notes are on the crystal's structure and ground state.", "Another structure of this formula, one built by analogy with a form of La₄CO₃, in space group Cmmm, lies 13 meV per atom below the crystal."]}, "run_times": {"this_property": ["Our DFT code, r²SCAN single point with density of states (8 atoms, 7×7×7 k-mesh, 13×13×13 k-mesh for the density of states): 22 s on 4 vCPUs (AMD EPYC)."]}}